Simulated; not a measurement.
{"formula": "Ta3N5", "space_group": "Cmcm", "property": "point defect", "of": {"defect": "H on N's site", "site": ["N", "8f", 0, 0.047, 0.1188]}, "method": {"name": "r²SCAN supercell at one k-point, searched from several starting structures in PBEsol, corrected for its size, and set against HSE06's band edges, with the energies of the states that are stable or nearly so from a larger supercell of 160 atoms", "program": "VASP 6.6.1, with our DFT code for the band edges and the permittivity, and pydefect 0.10.1 for the correction", "known_error": "This sort of defect wasn't checked systematically, but donors' levels deeper than 0.1 eV were 0.4 eV from measured ones on average, and anion vacancies' 0.6 eV; formation energies were 0.5 eV off for Schottky and Frenkel pairs, nearly all in halides, and a like calculation of neutral oxygen vacancies was 0.8 eV off; those tests had no larger supercell."}, "notes": ["Only the nearest neighbours are listed, so longer bonds may be left out. An element's sites are numbered in the order in which the structure lists them.", "The remaining notes are on the crystal's structure and ground state.", "The gap in r²SCAN is typically 20 to 30% too narrow, by our tests."], "caution": "Some of these results are doubtful; see the notes after them.", "values": {"host_band_gap_eV": 2.24, "stable_charges": [2, 1, 0], "further_charges_may_be_stable": true, "transition_levels": [{"charges": "+2/+1", "above_valence_band_eV": 2.22, "below_conduction_band_eV": 0.01, "kind": "shallow donor"}, {"charges": "+1/0", "above_valence_band_eV": 2.23, "below_conduction_band_eV": 0.0, "kind": "shallow donor"}], "formation_energy_with_fermi_level_at_valence_band_top_eV": {"+2": -1.98, "+1": 0.24, "0": 2.47}, "formation_energy_with_fermi_level_in_mid_gap_eV": 0.25, "growth_for_these_energies": {"chemical_potentials_from_elements_at_0_K_eV": {"H": -0.71, "N": -1.02}, "in_equilibrium_with": ["H₂ gas at 1000 K and 1 bar", "solid TaN from the Materials Project"]}}, "structure": {"cell": {"a": 3.873, "b": 10.26, "c": 10.296}, "sites": [["Ta", "4c", 0, 0.1968, 0.25], ["Ta", "8f", 0, 0.1334, 0.56], ["N", "4c", 0, 0.7631, 0.25], ["N", "8f", 0, 0.047, 0.1188], ["N", "8f", 0, 0.3079, 0.0741]], "relaxed_in": "r²SCAN", "starting_structure": "a measured one from the Crystallography Open Database"}, "ground_state": {"method": "r²SCAN", "program": "our DFT code", "energy_above_hull_meV_per_atom": 0, "magnetic_order": "none"}, "notes_on_the_results": {"notes": ["Charges from +2 to 0 were calculated, in a supercell of 80 atoms whose images lie 10.3 Å apart. There, at one mean-value k-point, away from Γ, VASP relaxed 36 defect structures with PBEsol, and then, with r²SCAN, the best at each charge that the defect held. A relaxation stops, often at its first step in the second functional, once it is predicted to gain under 4 meV more in the first or 8 meV in the second, and that gain is counted. One that runs out of steps may have up to 50 meV left. The size correction (after Kumagai and Oba) uses a static permittivity of 33 to 56 by axis. Each of three sites of N had its own search through the charges. The numbers here are for the site N2, on which the defect costs least in r²SCAN, to within 0.05 eV, at a charge of +2.", "Aligned by the mean electrostatic potential, HSE06's valence-band top lies 0.43 eV below r²SCAN's, and its conduction-band bottom 0.22 eV above r²SCAN's, whose gap is 1.58 eV with the supercell's settings. These values leave out spin–orbit coupling, which hardly changes the ground state's gap. Unless it is said below, a deep level stays put while those edges move, so its depth changes by that edge's shift.", "With r²SCAN, VASP also relaxed the states that are stable or nearly so in a larger supercell, of 160 atoms whose images lie 12.9 Å apart, and corrected them likewise. That changed their energies by −0.04 eV at +2. The results include those changes, while the structures and any other state's energy are the first cell's. Counting from the valence-band top, the first cell alone gave (+2/+1) shallow, about 0.014 eV from the conduction-band bottom by a hydrogen-like model; (+1/0) shallow, under 0.01 eV from the conduction-band bottom by a hydrogen-like model.", "The level (+2/+1) is shallow: no deeper state of its electron was found by a search that began in PBEsol, and a hydrogen-like model with a calculated band mass of 0.46 free-electron masses binds it by roughly 0.014 eV. The level (+1/0) is shallow: no deeper state of its electron was found by a search that began in PBEsol, and a hydrogen-like model with a calculated band mass of 0.46 free-electron masses binds it by under 0.01 eV.", "At a charge of +2, it has 3 Ta at 2.09 to 2.30 Å and 1 N at 2.45 Å, where N had 3 Ta at 1.95 to 2.05 Å and 1 N at 2.63 Å.", "By these energies the crystal can't form from N₂ at 1000 K and 1 bar (−1.03 eV for N), so the growth that needs the least of that gas is taken, whether or not it is the best.", "No run was made at a negative charge, since the search stops where PBEsol shows no level of the defect's own for more electrons, so such a state isn't ruled out.", "The levels on the other sites are only for information, and are from r²SCAN's energies in the first supercell, counted from HSE06's valence-band top. On N3 it costs 0.01 eV less in mid-gap, and has (+2/+1) shallow, about 0.014 eV from the conduction-band bottom by a hydrogen-like model; (+1/0) shallow, under 0.01 eV from the conduction-band bottom by a hydrogen-like model. On N1 it costs 0.28 eV more in mid-gap, and has (+2/+1) shallow, about 0.014 eV from the conduction-band bottom by a hydrogen-like model; (+1/0) shallow, under 0.01 eV from the conduction-band bottom by a hydrogen-like model.", "With the Fermi level less than 0.99 eV above the valence-band top its energy is below zero, so it would form until it had pushed the Fermi level back.", "The functionals r²SCAN, HSE06 and DD-RSH-CAM agree that this defect can turn positive (a donor level), and that it is stable at a charge of +2, +1 and 0. A level counts here however deep it is, and needn't dope the crystal. Further charges may be stable in each. Of the levels that can be compared, (+2/+1) differs most: r²SCAN, HSE06 and DD-RSH-CAM make it shallow by the same hydrogen-like model, and differ by 1% of the gap. These results aren't independent: each hybrid starts from r²SCAN's structures and spins and tries no other charge, and r²SCAN takes HSE06's band edges."]}, "run_times": {"this_property": ["Our DFT code, r²SCAN single point (16 atoms, 48 k-points): 7 s on 4 vCPUs (AMD EPYC).", "Our DFT code, HSE06 single point with band energies (16 atoms, 81 k-points, bands at 10 k-points): 2.4 min on 16 vCPUs (AMD EPYC).", "Our DFT code, r²SCAN single point with band energies (16 atoms, 96 k-points, bands at 4 k-points): 10 s on 4 vCPUs (AMD EPYC).", "Our DFT code, r²SCAN DFPT Γ-point phonons, permittivity and Born charges with their ground state (16 atoms, 80 k-points, further k-points of its own for the field's response): 58 s on 16 vCPUs (Intel Xeon).", "pydefect, finite-size charge corrections, 22 runs: 2 to 3 s each on 4 vCPUs, summing to 47 s.", "Its runs, timed or not, include those on the perfect crystal, and any on an element, but not those behind its hull of competing phases."]}}